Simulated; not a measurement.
{"formula": "Rh2Te2IBr", "space_group": "Cm", "property": "lattice thermal conductivity", "of": {"temperature_K": 300}, "method": {"name": "the phonons' Boltzmann equation with three-phonon, four-phonon and isotope scattering, and wave-like tunnelling between branches, on forces from r²SCAN+rVV10", "program": "The DFT code, phono3py 4.13 and FourPhonon 1.3, with our own scripts for the force constants", "known_error": "In our test of r²SCAN+rVV10 near 300 K on 14 crystals of layers or chains, and none of molecules, it was typically a factor of 1.4 from the measured value, and mostly too high."}, "notes": ["I and Br are ordered here on sites with like surroundings, over which a real sample may mix them at random. The conductivity is the ordered model's. Scattering by disorder is left out, so the disordered alloy's may be several times lower, above all where it mixes unlike masses.", "The conductivity is a mean over directions, for the perfect lattice as it is at 0 K, whether or not that survives to this temperature.", "The force constants were fitted to the forces in 244 randomly displaced supercells, with Born charges found by perturbation theory with r²SCAN.", "Across weak bonds the value is the least sure: in three layered crystals, other random supercells moved it by 11 to 24%, and the ratio of the best direction to the worst by up to 37%.", "The strongest bonds set the cubic forces' share, which says little of a loosely held atom.", "The carriers' medians are weighted by the heat that each mode carries, and that of the free path needn't be the product of the other two. These medians follow whichever modes still carry the heat, so more scattering can raise them.", "The carriers' speed along a direction is only its part that way, and the figures that name no direction are of the mean.", "Branches are counted from the lowest at each wavevector.", "The phonons' mesh has 2,090 wavevectors, and a listed mode's share of the heat is that of all its equivalent wavevectors together. The modes nearest Γ also stand for the longer waves that the mesh misses, so their shares, and those of the lowest frequencies, depend on the mesh.", "Tunnelling between branches is in the conductivity, and is left out of the shares of the heat and of the medians.", "The grains' walls are taken to scatter every phonon. The values by axis within one grain include tunnelling.", "An element's sites are numbered in the order in which the structure lists them.", "Wavevectors q are in the reciprocal axes of the conventional cell.", "The values leave out spin–orbit coupling.", "The remaining notes are on the crystal's structure and ground state.", "With spin–orbit coupling a gap in r²SCAN+rVV10 is usually too narrow, so it needn't be nearer the real one than the gap without."], "caution": "The crystal's structure or ground state is in some doubt; see the notes after the results.", "values": {"conductivity_W_per_m_K": 6.5, "conductivity_by_axis_W_per_m_K": {"a": 2.6, "b": 11, "c": 7.8}, "principal_conductivities_W_per_m_K": [0.78, 7.8, 11], "isotopically_pure_conductivity_W_per_m_K": 6.6, "conductivity_in_100_nm_grains_W_per_m_K": 4.3, "conductivity_by_axis_within_one_100_nm_grain_W_per_m_K": {"a": 1.7, "b": 7.4, "c": 5.0}, "frequency_below_which_heat_is_carried_in_100_nm_grains_cm-1": {"50%": 52, "90%": 85}, "percent_of_heat_by_the_lowest_three_branches_in_100_nm_grains": 77, "lattice_thermal_diffusivity_mm2_per_s": 4.4, "isochoric_heat_capacity_MJ_per_m3_K": 1.5, "heat_carriers": {"median_free_path_nm": 40, "median_speed_km_per_s": 1.9, "median_lifetime_ps": 18, "percent_of_heat_capacity_that_carries_half_the_heat": 4.0}, "heat_carriers_along_the_best_direction": {"median_speed_km_per_s": 1.6, "median_lifetime_ps": 17, "percent_of_heat_capacity_that_carries_half_the_heat": 3.0}, "heat_carriers_along_the_worst_direction": {"median_speed_km_per_s": 0.61, "median_lifetime_ps": 28, "percent_of_heat_capacity_that_carries_half_the_heat": 0.76}, "frequency_below_which_heat_is_carried_cm-1": {"50%": 46, "90%": 78}, "percent_of_heat_by_frequency_cm-1": {"0 to 10": 2, "10 to 20": 12, "20 to 30": 12, "30 to 40": 17, "40 to 50": 14, "50 to 60": 14, "60 to 70": 13, "70 to 80": 7, "80 to 90": 4, "90 to 100": 2, "over 100": 3}, "percent_of_heat_by_branch": {"1": 24, "2": 27, "3": 31, "4": 10, "5": 5, "6": 1, "7 to 18": 2}, "modes_that_carry_the_most_heat": [{"branch": 3, "at": "q = (2/11, 0, −1/11)", "equivalent_wavevectors": 2, "frequency_cm-1": 17, "speed_km_per_s": 3.7, "lifetime_ps": 150, "percent_of_heat": 1.6}, {"branch": 3, "at": "q = (0, 1/19, 0)", "equivalent_wavevectors": 2, "frequency_cm-1": 18, "speed_km_per_s": 3.8, "lifetime_ps": 140, "percent_of_heat": 1.5}, {"branch": 3, "at": "q = (1/5, 1/19, 0)", "equivalent_wavevectors": 4, "frequency_cm-1": 20, "speed_km_per_s": 3.4, "lifetime_ps": 70, "percent_of_heat": 1.1}, {"branch": 2, "at": "q = (2/11, 1/19, −1/11)", "equivalent_wavevectors": 4, "frequency_cm-1": 14, "speed_km_per_s": 2.3, "lifetime_ps": 160, "percent_of_heat": 1.1}, {"branch": 3, "at": "q = (1/55, 1/19, 1/11)", "equivalent_wavevectors": 4, "frequency_cm-1": 24, "speed_km_per_s": 3.6, "lifetime_ps": 60, "percent_of_heat": 1.0}, {"branch": 3, "at": "q = (2/11, 1/19, −1/11)", "equivalent_wavevectors": 4, "frequency_cm-1": 25, "speed_km_per_s": 3.6, "lifetime_ps": 55, "percent_of_heat": 1.0}, {"branch": 3, "at": "q = (1/55, 0, 1/11)", "equivalent_wavevectors": 2, "frequency_cm-1": 18, "speed_km_per_s": 3.7, "lifetime_ps": 60, "percent_of_heat": 0.7}, {"branch": 2, "at": "q = (1/55, 0, 1/11)", "equivalent_wavevectors": 2, "frequency_cm-1": 8, "speed_km_per_s": 1.9, "lifetime_ps": 200, "percent_of_heat": 0.6}], "heat_capacity_weighted_anharmonic_linewidth_percent_of_frequency": 1.1, "cubic_forces_at_classical_thermal_displacements_percent_of_harmonic": 17, "four_phonon_percent_of_heat_carrying_phonons_scattering": 4, "tunnelling_percent_of_conductivity": 1}, "structure": {"cell": {"a": 14.212, "b": 3.803, "c": 6.88, "beta": 121.04}, "sites": [["Rh", "2a", 0, 0, 0], ["Rh", "2a", 0.5003, 0, 0.4924], ["Te", "2a", 0.1064, 0, 0.4357], ["Te", "2a", 0.3904, 0, 0.051], ["I", "2a", 0.6288, 0, 0.9579], ["Br", "2a", 0.8819, 0, 0.5456]], "relaxed_in": "r²SCAN+rVV10", "starting_structure": "a calculated one from the Open Quantum Materials Database"}, "ground_state": {"method": "r²SCAN+rVV10", "program": "dft", "energy_above_hull_meV_per_atom": 9, "magnetic_order": "none"}, "notes_on_the_results": {"notes": ["The direction of the lowest principal value lies along the normal to b and c.", "The conductivity would be 5% higher without four-phonon scattering, and 10% lower in the relaxation-time approximation.", "Our own correction for the longest sound waves, which phono3py's mesh samples poorly, gives 5% of the conductivity.", "By the fitted force constants, the lowest optical mode at Γ is 73 cm⁻¹, moving the atoms mostly along a, with 34% of its kinetic energy on Te (20% on Te1 and 14% on Te2), 30% on Rh (18% on Rh2 and 13% on Rh1), 21% on I and 15% on Br; and the lowest mode of the waves that double the cell, at the zone-boundary point q = (1, 0, 0), is 19 cm⁻¹, moving the atoms mostly along b, with 39% of its kinetic energy on Te (21% on Te1 and 18% on Te2), 33% on Rh (17% on Rh2 and 16% on Rh1), 16% on I and 12% on Br. Under 40 cm⁻¹ the fit can be off by tens of cm⁻¹, and can hide a weak instability. A mode can be low because its atoms are heavy, so these shares needn't show which atom is held most loosely.", "A separate calculation of its harmonic spectrum, by frozen waves, found no imaginary mode at its own wavevectors.", "The remaining notes are on the crystal's structure and ground state.", "In our tests on compounds of Rh, Ir, Pd, Pt or Au with oxygen or a halogen, so narrow a gap in r²SCAN+rVV10 was typically 45 to 65% narrower than HSE06's, which may itself be too wide."]}, "run_times": {"this_property": ["Drawing of randomly displaced supercells: 2 s on 4 vCPUs (AMD EPYC).", "r²SCAN+rVV10 single point, 128 runs: from 5 s (30 atoms, 10 k-points) to 16 s (30 atoms, 32 k-points) on 16 vCPUs (AMD EPYC), summing to 17 min.", "r²SCAN+rVV10 single point, 120 runs: from 13 s (18 atoms, 12 k-points) to 37 s (24 atoms, 12 k-points) on 4 vCPUs, summing to 52 min.", "r²SCAN DFPT permittivity and Born charges with their ground state (6 atoms, 240 k-points, further k-points of its own for the field's response): 34 s on 16 vCPUs (AMD EPYC).", "phono3py and FourPhonon, phonon Boltzmann transport with three-phonon scattering and randomly sampled four-phonon processes, after a fit of force constants to given forces (6 atoms, 2,090 three-phonon q-points): 7.2 min on 16 vCPUs (AMD EPYC).", "Together these used 10 vCPU-hours."]}}